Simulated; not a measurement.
{"formula": "CdFeSnO4", "space_group": "Imma", "property": "orbital make-up of the electronic states", "method": {"name": "r²SCAN+U (U = 2.5 eV on Fe), with Löwdin's projections of the states", "program": "our DFT code", "known_error": "In our tests on eleven compounds of Cr to Ni, VASP's U, which acts on other orbitals than our DFT code's, gave the d states 1 to 9 points more of the valence edge, in one made the lowest empty state another band's, and moved the d states' centre up by up to 0.4 eV and the anion's p down by up to 0.6 in the five where those were compared, while another choice of orbitals often changes a share by 10 to 60% of itself."}, "notes": ["Our DFT code projects the states on free atoms' orbitals, made orthogonal by Löwdin's method, and our own script averages over energy, so counts and shares are approximate.", "A shell's centre is the mean energy of the middle 80% of its filled states, over all its element's atoms, and its marks are the means around their 10% and 90% points. Its count includes its share of the bonds, so a formally empty shell has one too.", "What a shell has below the lowest energy that is counted, as in the 2s bands of N, O and F, is left out, so its count can be short.", "In our tests against measurement (in arXiv:1505.05245 and arXiv:2007.11150), r²SCAN put the d states of Zn and Cd 1.6 to 3.2 eV too high.", "Energies are from the Fermi level, and states are counted down to −12 eV, or −17 for Cd 4d and Sn 5s. A shell may have gaps between its marks, so its centre is a mean and needn't be a level. Weight in a distant band can pull a mark far out, and the centre too.", "The U lowers the filled states of the shell that it acts on and raises the empty ones, so these figures depend on its size.", "Densities of states are of both spins, and are converged to about 5%, except beside narrow peaks and in dips. Those at the Fermi level are averaged over about 0.1 eV, so beside a steep edge they take in its tail.", "The rest of the states lies in shells that aren't named, such as most elements' outer s, or in no orbital, as between the atoms. Most metals' empty p shells aren't projected on, so their neighbours' counts and shares take in part of that weight.", "These states are calculated without spin–orbit coupling, which would split Sn 5p.", "The remaining notes are on the crystal's structure and ground state.", "r²SCAN+U can choose the wrong magnetic order, or give one to a crystal that really has none."], "caution": "The crystal's structure or ground state is in some doubt; see the notes after the results.", "values": {"filled_shells": {"Cd 4d": {"electrons_per_atom": 9.9, "centre_eV": -8.22, "lower_mark_eV": -8.7, "upper_mark_eV": -6.2}, "Fe 3d": {"electrons_per_atom": 6.2, "centre_eV": -3.32, "lower_mark_eV": -5.9, "upper_mark_eV": -0.3}, "Sn 5s": {"electrons_per_atom": 0.7, "centre_eV": -8.03, "lower_mark_eV": -9.0, "upper_mark_eV": -5.9}, "Sn 5p": {"electrons_per_atom": 0.9, "centre_eV": -5.58, "lower_mark_eV": -7.4, "upper_mark_eV": -3.9}, "O 2p": {"electrons_per_atom": 5.2, "centre_eV": -4.2, "lower_mark_eV": -7.2, "upper_mark_eV": -2.3}}, "states_at_the_fermi_level_per_eV_per_atom": null, "mean_states_per_eV_per_atom_in_ranges_from_the_fermi_level": {"−1.5 to 0 eV": 0.27, "−0.3 to 0 eV": 0.46, "0 to 0.3 eV": 0.008, "0 to 1.5 eV": 0.021}, "shares_at_the_fermi_level_percent": {"Fe 3d": 89, "O 2p": 7, "Sn 5s": 2, "the rest": 2}, "states_at_the_fermi_level_per_eV_per_atom_of_its_element": null}, "structure": {"cell": {"a": 6.302, "b": 6.362, "c": 9.108}, "sites": [["Cd", "4e", 0, 0.25, 0.6403], ["Fe", "4c", 0.25, 0.25, 0.25], ["Sn", "4a", 0, 0, 0], ["O", "8h", 0, 0.0302, 0.2235], ["O", "8i", 0.2186, 0.25, 0.0034]], "relaxed_in": "r²SCAN+U (U = 2.5 eV on Fe)", "starting_structure": "a calculated one from the Alexandria database"}, "ground_state": {"method": "r²SCAN+U", "program": "our DFT code", "energy_above_hull_meV_per_atom": 1, "magnetic_order": "antiferromagnetic", "kind_of_order_is_decided_in_this_method": false}, "notes_on_the_results": {"notes": ["No value is given for the states at the Fermi level, since the states vary too steeply with energy there for an average to describe them.", "Within 1.5 eV of the Fermi level the density of states, per eV and atom and averaged over about 0.1 eV, is highest (0.69) at −1.40 eV. It stays above half of that from −1.53 to −1.23 eV, which reaches beyond those 1.5 eV. Within 1.5 eV of the Fermi level it is lowest (0.010) at +0.25 eV.", "The remaining notes are on the crystal's structure and ground state.", "The magnetic order is undecided, since the lowest states are too close to rank with confidence.", "The electrons with a U may settle in several states, and this is the lowest that a search found in this cell.", "The crystal comes out as a metal with its U, which suits insulators: a U favours moments, and an order of charges or orbitals that would open a gap can be missed."]}, "run_times": {"this_property": ["Our DFT code, r²SCAN+U single point with density of states (28 atoms, 144 k-points, 968-point k-mesh for the density of states, spin-polarised): 6.0 min on 16 vCPUs (Intel Xeon)."]}}